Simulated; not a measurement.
{"formula": "AgAuO2", "space_group": "P2_1/c", "property": "point defect", "of": {"defect": "interstitial Au"}, "method": {"name": "DD-RSH-CAM supercell at one k-point, with the atoms held where r²SCAN left them after a search in PBEsol, and corrected for its size", "program": "VASP 6.6.1, with our DFT code for the band gap and the permittivities, and pydefect 0.10.1 for the correction"}, "notes": ["Charges from +3 to +1 were calculated, in a supercell of 64 atoms whose images lie 10.3 Å apart. There, at one mean-value k-point, away from Γ, VASP relaxed six defect structures with PBEsol, and then, with r²SCAN, the best at each charge that the defect held. A relaxation stops, often at its first step in the second functional, once it is predicted to gain under 4 meV more in the first or 8 meV in the second, and that gain is counted. One that runs out of steps may have up to 50 meV left. The size correction (after Kumagai and Oba) uses a static permittivity of 8.6 to 17.8 by axis.", "Only its likeliest places were calculated, so a lower one may have been missed. Only the nearest neighbours are listed, so longer bonds may be left out.", "A shallow level's depth isn't the hybrid's own, since the model takes its mass and permittivity from the study in r²SCAN.", "The remaining notes are on the crystal's structure and ground state.", "r²SCAN puts Cu's and Ag's filled d levels too high, so such a compound's gap is typically 0.8 to 1.5 eV too narrow, and can close."], "caution": "Some of these results are doubtful; see the notes after them.", "values": {"host_band_gap_eV": 2.29, "stable_charges": [1, 0], "further_charges_may_be_stable": true, "transition_levels": [{"charges": "+1/0", "above_valence_band_eV": 2.21, "below_conduction_band_eV": 0.08, "kind": "shallow donor"}]}, "structure": {"cell": {"a": 5.663, "b": 3.852, "c": 5.478, "beta": 104.6}, "sites": [["Ag", "2a", 0, 0, 0], ["Au", "2d", 0.5, 0, 0.5], ["O", "4e", 0.3021, 0.2062, 0.7202]], "relaxed_in": "r²SCAN", "starting_structure": "a calculated one from the Materials Project"}, "ground_state": {"method": "r²SCAN", "program": "our DFT code", "energy_above_hull_meV_per_atom": 0, "magnetic_order": "none"}, "notes_on_the_results": {"notes": ["VASP then ran DD-RSH-CAM on two of the defect's structures and on the perfect cell, with the atoms held. Those are the states that were stable in r²SCAN or might become so, with any other spin that lay lowest in PBEsol but that neither of the two could hold, and the hybrid hasn't tested any other charge. The valence-band top is the perfect cell's highest level, moved by r²SCAN's step from its k-point to the true top, and the gap of 2.3 eV is DD-RSH-CAM's by our DFT code. These values leave out spin–orbit coupling, which widens the ground state's gap by 0.03 eV. DD-RSH-CAM's share of exact exchange falls from 100% at short range to 12% at long range, which is the inverse of the crystal's electronic permittivity, and is half way between at 0.3 Å. Where a band edge is made of d levels whose shell isn't full, DD-RSH-CAM's gap can be far too wide: by 1 to 3 eV in the monoxides from MnO to NiO (Liu et al., 2020, J. Phys.: Condens. Matter 32, 015502). In our tests it is 0.7 eV too wide in TiO₂, whose shell is empty, and in LiCoO₂, whose cobalt has no moment, it is 6.5 eV where HSE06 gives 4.2.", "As the Fermi level rises through the gap, the defect's charge goes from +1 to 0. (+1/0) is shallow: no supercell had that charge, and a hydrogen-like model with a calculated band mass of 0.73 free-electron masses binds it by roughly 0.082 eV. No negative state was found to be stable in the gap.", "Counting from the valence-band top, the study from r²SCAN's energies, in HSE06's gap of 1.8 eV, has (+1/0) shallow, about 0.082 eV from the conduction-band bottom by a hydrogen-like model.", "At a charge of +1, it has 2 O at 2.06 Å, and one Ag atom has moved 1.3 Å away from it.", "Where Au has a partly filled d or f shell, its levels are less sure, since its structures and spins come from semilocal functionals, and a hybrid too can misplace such a shell. No run was made at a charge of 0, so a deeper state there isn't ruled out. No run was made at a negative charge, since the search stops where PBEsol shows no level of the defect's own for more electrons, so such a state isn't ruled out.", "The remaining notes are on the crystal's structure and ground state.", "Only estimates put some other structures of this formula higher, so one may still be lower. They rest partly on a stored DFT result in VASP's r²SCAN, shifted by a fit to the scale of our DFT code's r²SCAN, and partly on a structure that a learned potential relaxed, and DFT didn't."], "on_the_method": {"known_error": "This sort of defect wasn't checked systematically, but donors' levels deeper than 0.1 eV were 0.4 eV from measured ones on average, and anion vacancies' 0.2 eV."}}, "run_times": {"this_property": ["Our DFT code, r²SCAN DFPT permittivity and Born charges with their ground state (8 atoms, 210 k-points, further k-points of its own for the field's response): 27 s on 16 vCPUs (AMD EPYC).", "Our DFT code, RPA@r²SCAN dielectric matrix at one q-point with its ground state (8 atoms, 6 k-points, 1,038 empty bands, 150 eV screening cutoff): 15 s on 16 vCPUs (Intel Xeon).", "Our DFT code, DD-RSH-CAM single point (8 atoms, 147 k-points): 44 s on 16 vCPUs (AMD EPYC).", "Our DFT code, DD-RSH-CAM's screened stand-in single point with band energies (8 atoms, 147 k-points, bands at 3 k-points): 81 s on 16 vCPUs (AMD EPYC).", "Our DFT code, r²SCAN single point (8 atoms, 90 k-points): 6 s on 4 vCPUs (AMD EPYC).", "Our DFT code, HSE06 single point with band energies (8 atoms, 147 k-points, bands at 3 k-points): 68 s on 16 vCPUs (AMD EPYC).", "Our DFT code, r²SCAN single point with band energies (8 atoms, 160 k-points, bands at 4 k-points): 8 s on 4 vCPUs (AMD EPYC).", "Our DFT code, r²SCAN DFPT Γ-point phonons, permittivity and Born charges with their ground state (8 atoms, 210 k-points, further k-points of its own for the field's response): 49 s on 16 vCPUs (AMD EPYC).", "pydefect, finite-size charge corrections, 10 runs: 2 to 3 s each on 4 vCPUs (AMD EPYC), summing to 25 s.", "Its runs, timed or not, include those on the perfect crystal, and the semilocal search for the defect's structures."]}}